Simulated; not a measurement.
{"series": "The residual resistivity of HfN (rock salt) with Al on sites of Hf", "what_changes": "their number", "about": "These values are gathered from the members' own records, and the series may have further members that aren't given here. A pair of members is compared in the methods that have both. The methods disagree on it if two put it in opposite orders, each by more than any stated margin, and it's otherwise too close to tell if one is within that margin. Signs are counted likewise. A percentage is null where the mean size is within the margin. Agreement between methods doesn't show that they're right.", "quantities": [{"quantity": "the residual resistivity, in µΩ·cm", "methods_and_checks": ["The Kubo–Greenwood formula on plane-wave DFT in VASP, with our own extrapolation from an added scattering rate η to none, in three random supercells of about 200 sites, with their atoms at rest after relaxations by a learned potential and then PBEsol. The cells' scatter leaves a value unsure by several per cent or more, in all the methods alike, so close members' order is unsure. We didn't calculate whether a crystal would hold so much disorder. We compared about 680 of our results with about 3 defects for each 100 sites, in PBEsol, with the dilute limit by another method and program, which they needn't match exactly. In hosts with ample carriers, about 530 defects with no spin gave a median of 0.99 times that limit, with four fifths between 0.78 and 1.22 times, and all between 0.3 and 2.5. Another 70 weak scatterers, whose limit is under 5 µΩ·cm, gave 0.8 to 2.3 times, and 34 that were run with spin 0.2 to 1.9. In semimetals and other hosts with few carriers, 46 gave 0.1 to 3.3 times. That leaves out the cases that we call unresolved and ten whose guests lay in another place, and no larger amount was compared. The functionals share these errors, so their spread is no bound on them. This method narrowly passed its lab check on crystals. r²SCAN (or PBEsol, for three with moments) was off by a factor of 1.32 on average, where our limit for passing is 1.35, against the measured residual resistivities of 21 crystals with 2 to 26% of vacancies or solutes. It gave 0.6 to 1.3 times the measured value, but 3.5 times for one nitride whose perfect crystal is unstable. It put in the right order all ten pairs that differ only in amount, and whose measured values differ by over 20%. None had interstitials or exchanged atoms, and none was of NiAl, TiN, Ru, Mo, Rh or Ir."], "members": [{"member": "2.9 for each 100 of all its sites, which is 6% of its Hf sites", "r²SCAN": 12.0, "PBEsol": 11.4, "LDA": 11.3}, {"member": "5.8 for each 100 of all its sites, which is 12% of its Hf sites", "r²SCAN": 26.8, "PBEsol": 25.4, "LDA": 25.3}, {"member": "12.0 for each 100 of all its sites, which is 24% of its Hf sites", "r²SCAN": 76.2, "PBEsol": 71.1, "LDA": 71.1}], "agreement": {"margin": 2.0, "all methods": {"on_each_member's_sign": {"agree": 3, "disagree": 0}, "on_each_pair's_order": {"agree": 3, "disagree": 0}}, "PBEsol against r²SCAN": {"on_each_member's_sign": {"agree": 3, "disagree": 0}, "on_each_pair's_order": {"agree": 3, "disagree": 0}, "mean_difference": -2.37, "mean_absolute_difference_as_percent_of_the_mean_size": 6.2, "mean_absolute_difference_in_changes_between_members_as_percent_of_their_mean_size": 7.0}, "LDA against r²SCAN": {"on_each_member's_sign": {"agree": 3, "disagree": 0}, "on_each_pair's_order": {"agree": 3, "disagree": 0}, "mean_difference": -2.43, "mean_absolute_difference_as_percent_of_the_mean_size": 6.3, "mean_absolute_difference_in_changes_between_members_as_percent_of_their_mean_size": 6.9}}}]}